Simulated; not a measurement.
{"material": "BeO with Zn on 4.17% of the cation sites, stress-free", "wanted": "its permittivity, stiffness and piezoelectric constants", "series": ["BeO with n Zn on cation sites, in a cell of 48 formula units, stress-free: the number n changes"], "method": "Plane-wave PAW DFT in our DFT code, at 0 K, in a neutral periodic cell of 48 formula units, Be46Zn2O48, with a smooth cutoff centred at 570 eV (510 in HSE06). Structures were searched with the learned potential PET-MAD, and relaxed on the forces of r²SCAN+rVV10. The cations are in one fixed quasi-random arrangement. The cell's a and c are relaxed, and it keeps its hexagonal shape. Values in r²SCAN, PBEsol, LDA and HSE06 are each relaxed again in that functional, on its own lattice. Gaps are between the last filled and the first empty level on four k-points that include Γ, after a search for lower electronic states. Optical permittivities and Born charges are by perturbation theory, on k-points that our DFT code refines. The ions' harmonic response, the stiffness and the Berry phases are by finite differences on the k-point (¼, ¼, ¼), and in HSE06 on those four points.", "definitions": "Permittivities are relative and at fixed strain, stiffnesses are at fixed field, and piezoelectric constants are the proper ones. All are those of one domain, with no part from moving walls, hopping defects or a change of phase. Axis 3 is c, from a cation to the anion that it bonds along c, and the tensors are averaged about it. d33f = e33/C33 and e31f = e31 − e33·C13/C33 are a clamped film's, kt² = e33²/(e33² + ε₀·ε33·C33), and the sound speed is the longitudinal one at open circuit. The effective polar frequency is that at which one vibration with all the Born charges' strength would give the ions' part of the permittivity. The shifts are means along axis 3, for a field or a strain along it, and linearity is tested only there. Coordinations are Hoppe's effective ones.", "known_errors": ["Mean errors of r²SCAN+rVV10 against measurements at room temperature, with marks that were set beforehand: undoped wurtzites' stiffness, 5% on 15 values (mark 10%); undoped wurtzites' piezoelectric constants, 17% on 6 values (mark 20%); undoped wurtzites' static permittivity, 8% on 5 values (mark 15%); d33 in wurtzite alloys other than AlScN, 57% on 4 values (mark 30%), which misses; their gain in d33, 37% on 6 changes with doping (mark 50%); wurtzites' optical permittivity, 12% on 11 values (mark 10%) and 37% on 5 changes with doping (mark 50%), which misses.", "Most alloys' measured values are films' or resonators', and laboratories differ by up to about half, so that error may not all be the method's. Strained films, GaN's piezoelectric constants and hosts other than AlN, GaN and ZnO weren't checked against measurements.", "Against denser k-meshes, in three alloys, the semilocal permittivities, stiffnesses and e33 moved by 0.2% at most, and the shears' e by under 2%.", "In 8 polar cells VASP, along our DFT code's patterns of shifts, differed on average by 12.6% in the ions' part of ε33, 1.2% in e33 and 0.3% in C33.", "In 12 nitride alloys, the standard deviation between two or three quasi-random arrangements was 0 to 8% in e33, 1 to 12% in d33f and 0 to 5% in ε33."], "phases": {"wurtzite": {"static_permittivity_33": {"r²SCAN+rVV10": 7.62, "r²SCAN": 7.7, "PBEsol": 7.87, "LDA": 7.5, "HSE06": 7.66}, "static_permittivity_11": {"r²SCAN+rVV10": 6.86, "r²SCAN": 6.92, "PBEsol": 7.06, "LDA": 6.77, "HSE06": 6.87}, "optical_permittivity_33": {"r²SCAN+rVV10": 3.06, "r²SCAN": 3.05, "PBEsol": 3.25, "LDA": 3.21, "HSE06": 3.02}, "optical_permittivity_11": {"r²SCAN+rVV10": 3.0, "r²SCAN": 2.99, "PBEsol": 3.18, "LDA": 3.15, "HSE06": 2.97}, "e33_C_per_m2": {"r²SCAN+rVV10": 0.34, "r²SCAN": 0.29, "PBEsol": 0.41, "LDA": 0.49, "HSE06": 0.3}, "e31_C_per_m2": {"r²SCAN+rVV10": -0.21, "r²SCAN": -0.18, "PBEsol": -0.25, "LDA": -0.28, "HSE06": -0.19}, "e15_C_per_m2": {"r²SCAN+rVV10": -0.08, "r²SCAN": -0.06, "PBEsol": -0.1, "LDA": -0.14, "HSE06": -0.06}, "d33_pm_per_V": {"r²SCAN+rVV10": 0.9, "r²SCAN": 0.8, "PBEsol": 1.2, "LDA": 1.3, "HSE06": 0.8}, "d31_pm_per_V": {"r²SCAN+rVV10": -0.5, "r²SCAN": -0.4, "PBEsol": -0.7, "LDA": -0.7, "HSE06": -0.5}, "d15_pm_per_V": {"r²SCAN+rVV10": -0.6, "r²SCAN": -0.4, "PBEsol": -0.8, "LDA": -1.0, "HSE06": -0.4}, "d33f_pm_per_V": {"r²SCAN+rVV10": 0.71, "r²SCAN": 0.6, "PBEsol": 0.91, "LDA": 1.01, "HSE06": 0.63}, "e31f_C_per_m2": {"r²SCAN+rVV10": -0.27, "r²SCAN": -0.24, "PBEsol": -0.33, "LDA": -0.39, "HSE06": -0.25}, "thickness_coupling_kt2_percent": {"r²SCAN+rVV10": 0.4, "r²SCAN": 0.3, "PBEsol": 0.5, "LDA": 0.7, "HSE06": 0.3}, "C33_GPa": {"r²SCAN+rVV10": 480, "r²SCAN": 475, "PBEsol": 453, "LDA": 483, "HSE06": 476}, "C11_GPa": {"r²SCAN+rVV10": 441, "r²SCAN": 438, "PBEsol": 416, "LDA": 442, "HSE06": 440}, "C12_GPa": {"r²SCAN+rVV10": 130, "r²SCAN": 126, "PBEsol": 126, "LDA": 136, "HSE06": 128}, "C13_GPa": {"r²SCAN+rVV10": 95, "r²SCAN": 93, "PBEsol": 95, "LDA": 102, "HSE06": 97}, "C44_GPa": {"r²SCAN+rVV10": 138, "r²SCAN": 138, "PBEsol": 129, "LDA": 135, "HSE06": 140}, "sound_speed_along_c_km_per_s": {"r²SCAN+rVV10": 12.19, "r²SCAN": 12.15, "PBEsol": 11.87, "LDA": 12.1, "HSE06": 12.12}, "gap_eV": {"r²SCAN+rVV10": 7.34, "r²SCAN": 7.35, "PBEsol": 6.45, "LDA": 6.75, "HSE06": 8.61}, "lattice_constants_A": {"r²SCAN+rVV10": [2.71, 4.403], "r²SCAN": [2.715, 4.409], "PBEsol": [2.715, 4.41], "LDA": [2.688, 4.367], "HSE06": [2.709, 4.397]}, "what_explains_them_in_r²SCAN+rVV10": {"c_over_a": 1.624, "mean_u": 0.3775, "least_and_most_buckling_of_a_column_A": [0.42, 0.57], "volume_per_cation_site_A3": 14.01, "density_g_per_cm3": 3.244, "by_element": {"Be": {"coordination": 4.0, "bond_A": 1.648, "bader_charge_e": 1.76, "born_charge_11_33_e": [1.82, 1.87], "shift_against_O_pm_per_MV_per_cm": 0.19, "shift_against_O_pm_per_percent_of_strain": 0.37}, "Zn": {"coordination": 4.0, "bond_A": 1.884, "bader_charge_e": 1.29, "born_charge_11_33_e": [1.85, 1.97], "shift_against_O_pm_per_MV_per_cm": 0.23, "shift_against_O_pm_per_percent_of_strain": 1.82}, "O": {"coordination": 3.9, "bond_A": 1.651, "bader_charge_e": -1.74, "born_charge_11_33_e": [-1.82, -1.88]}}, "effective_polar_frequency_11_33_per_cm": [714, 677], "ions'_part_of_the_permittivity_33": {"linear": 4.57, "between fields of ±1 MV/cm": 4.57}, "with_the_ions_clamped": {"e33_C_per_m2": -0.59, "C33_GPa": 514}, "ions'_part_of_e33_C_per_m2": {"linear": 0.93, "between strains of ±0.5%": 0.93}}}}, "changes": {"from": "BeO, stress-free", "the wurtzite phase's static permittivity along c": {"r²SCAN+rVV10": 0.19, "r²SCAN": 0.2, "PBEsol": 0.21, "LDA": 0.19, "HSE06": 0.21, "methods_agree_on_the_sign": "yes"}, "the wurtzite phase's e33, in C/m²": {"r²SCAN+rVV10": 0.06, "r²SCAN": 0.06, "PBEsol": 0.04, "LDA": 0.04, "HSE06": 0.05, "methods_agree_on_the_sign": "yes"}, "the wurtzite phase's d33 with its plane clamped, in pm/V": {"r²SCAN+rVV10": 0.15, "r²SCAN": 0.13, "PBEsol": 0.13, "LDA": 0.12, "HSE06": 0.12, "methods_agree_on_the_sign": "yes"}, "the wurtzite phase's thickness coupling kt², in %": {"r²SCAN+rVV10": 0.2, "r²SCAN": 0.1, "PBEsol": 0.1, "LDA": 0.1, "HSE06": 0.1, "methods_agree_on_the_sign": "too close to tell"}, "the wurtzite phase's C33, in GPa": {"r²SCAN+rVV10": -26, "r²SCAN": -26, "PBEsol": -22, "LDA": -23, "HSE06": -26, "methods_agree_on_the_sign": "yes"}}, "r²SCAN+rVV10_structure_of_the_wurtzite_phase": {"cell_A": [[8.131, 0.0, 0.0], [0.0, 9.389, 0.0], [0.0, 0.0, 8.806]], "fractional_positions": {"Be": "0.9997 0.0016 0.9999; 0.1653 0.2519 0.9997; 0.0018 0.1674 0.2494; 0.1656 0.4187 0.2491; 0.9964 0.9985 0.4992; 0.1651 0.2569 0.4990; 0.0008 0.1666 0.7487; 0.1665 0.4174 0.7492; 0.9997 0.4997 0.9989; 0.1662 0.7480 0.0002; 0.0031 0.6673 0.2489; 0.1618 0.9146 0.2456; 0.9976 0.4997 0.4994; 0.1619 0.7461 0.4990; 0.0009 0.6659 0.7503; 0.1648 0.9155 0.7566; 0.3325 0.0012 0.0019; 0.5003 0.2501 0.0000; 0.3312 0.1725 0.2461; 0.4994 0.4116 0.2487; 0.5014 0.2557 0.4989; 0.3328 0.1691 0.7562; 0.4988 0.4159 0.7503; 0.3331 0.4998 0.9990; 0.4956 0.7511 0.9965; 0.3290 0.6678 0.2489; 0.4999 0.9181 0.2453; 0.3337 0.5016 0.4989; 0.5029 0.7470 0.5067; 0.3320 0.6665 0.7497; 0.5014 0.9173 0.7573; 0.6681 0.0009 0.9998; 0.8343 0.2487 0.9990; 0.6668 0.1654 0.2488; 0.8346 0.4101 0.2486; 0.6710 0.9977 0.4987; 0.8334 0.2484 0.4993; 0.6663 0.1664 0.7489; 0.8347 0.4147 0.7505; 0.6671 0.4945 0.9959; 0.8381 0.7528 0.9962; 0.8382 0.9210 0.2488; 0.6688 0.4968 0.5075; 0.8356 0.7503 0.5069; 0.6673 0.6661 0.7525; 0.8339 0.9181 0.7503", "Zn": "0.3334 0.0012 0.4993; 0.6671 0.6658 0.2513", "O": "0.0014 0.0044 0.1866; 0.1645 0.2536 0.1868; 0.0015 0.1665 0.4386; 0.1642 0.4215 0.4378; 0.0014 0.9999 0.6884; 0.1672 0.2508 0.6883; 0.0008 0.1669 0.9369; 0.1664 0.4174 0.9377; 0.9980 0.5002 0.1876; 0.1662 0.7476 0.1870; 0.9962 0.6637 0.4387; 0.1450 0.9049 0.4298; 0.9995 0.4996 0.6881; 0.1663 0.7505 0.6881; 0.0011 0.6653 0.9366; 0.1649 0.9153 0.9435; 0.3305 0.0036 0.1931; 0.4998 0.2473 0.1868; 0.3328 0.1910 0.4304; 0.5031 0.4207 0.4386; 0.3327 0.0006 0.7136; 0.4991 0.2495 0.6882; 0.3324 0.1690 0.9428; 0.4980 0.4156 0.9368; 0.3342 0.4999 0.1884; 0.4782 0.7594 0.1788; 0.3340 0.6681 0.4390; 0.5217 0.9036 0.4301; 0.3333 0.5003 0.6874; 0.4988 0.7515 0.6940; 0.3315 0.6655 0.9361; 0.5015 0.9182 0.9421; 0.6684 0.9998 0.1867; 0.8355 0.2458 0.1880; 0.6655 0.1657 0.4380; 0.8327 0.4143 0.4386; 0.6659 0.9997 0.6882; 0.8335 0.2487 0.6875; 0.6667 0.1671 0.9376; 0.8355 0.4145 0.9369; 0.6673 0.4767 0.1797; 0.8550 0.7621 0.1803; 0.6700 0.6629 0.4654; 0.8338 0.9160 0.4389; 0.6671 0.4972 0.6944; 0.8354 0.7511 0.6938; 0.6672 0.6661 0.9427; 0.8339 0.9191 0.9365"}}, "run_times": ["one phase's search with PET-MAD, and its r²SCAN+rVV10 relaxations in our DFT code, 2 runs (96 atoms): 93 to 127 s each on 8 vCPUs (Intel Xeon).", "r²SCAN+rVV10 relaxations and responses to fields and strains, for 1 phase, in our DFT code (96 atoms): 388 s on 16 vCPUs (AMD EPYC).", "the phases relaxed again in r²SCAN, in our DFT code, with steps from PET-MAD (96 atoms): 60 s on 8 vCPUs (Intel Xeon).", "r²SCAN relaxations and responses to fields and strains, for 1 phase, in our DFT code (96 atoms): 269 s on 16 vCPUs (AMD EPYC).", "the phases relaxed again in PBEsol, in our DFT code, with steps from PET-MAD (96 atoms): 23 s on 8 vCPUs (AMD EPYC).", "PBEsol relaxations and responses to fields and strains, for 1 phase, in our DFT code (96 atoms): 147 s on 16 vCPUs (AMD EPYC).", "the phases relaxed again in LDA, in our DFT code, with steps from PET-MAD (96 atoms): 41 s on 8 vCPUs (Intel Xeon).", "LDA relaxations and responses to fields and strains, for 1 phase, in our DFT code (96 atoms): 165 s on 16 vCPUs (Intel Xeon 6975P-C).", "HSE06 relaxations and responses to fields and strains, for 1 phase, in our DFT code (96 atoms): 4,260 s on 16 vCPUs (Intel Xeon)."]}